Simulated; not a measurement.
{"formula": "BaTa2O6", "space_group": "P-31m", "property": "point defect", "of": {"defect": "interstitial Ba"}, "method": {"name": "r²SCAN supercell at one k-point, searched from several starting structures in PBEsol, relaxed in VASP, given its energies by single points in our DFT code, corrected for its size, and set against HSE06's band edges", "program": "VASP 6.6.1 for the supercells' structures, with our DFT code for their energies, our DFT code for the band edges and the permittivity, and pydefect 0.10.1 for the correction", "known_error": "This sort of defect wasn't checked systematically, but donors' levels deeper than 0.1 eV were 0.4 eV from measured ones on average, and anion vacancies' 0.6 eV; formation energies were 0.5 eV off for Schottky and Frenkel pairs, nearly all in halides, and a like calculation of neutral oxygen vacancies was 0.8 eV off. All those tests but the oxygen vacancies' had VASP's energies for the supercells, and not our DFT code's. The cells weren't relaxed again in our DFT code, which would usually change the energies only slightly. A capture's relaxation and emission peak are more sensitive to that."}, "notes": ["Charges from +2 to 0 were calculated, in a supercell of 72 atoms whose images lie 10.7 Å apart. There, at one mean-value k-point, away from Γ, VASP relaxed seven defect structures with PBEsol, and then, with r²SCAN, the best at each charge that the defect held. A relaxation stops, often at its first step in the second functional, once it is predicted to gain under 4 meV more in the first or 8 meV in the second, and that gain is counted. One that runs out of steps may have up to 50 meV left. The size correction (after Kumagai and Oba) uses a static permittivity of 9.5 to 18.3 by axis.", "The remaining notes are on the crystal's structure and ground state.", "In a wide-gap oxide of Ti, V, Nb, Ta, Mo or W, the gap in r²SCAN is typically 0 to 15% below the measured edge of absorption, by our tests."], "caution": "Some of these results are doubtful; see the notes after them.", "structure": {"cell": {"a": 5.351, "c": 5.679}, "sites": [["Ba", "1a", 0, 0, 0], ["Ta", "2d", "1/3", "2/3", 0.5], ["O", "6k", 0.3953, 0, 0.303]], "relaxed_in": "r²SCAN", "starting_structure": "a calculated one from the Alexandria database"}, "values": {"host_band_gap_eV": 5.93, "stable_charges": [2, 1, 0], "further_charges_may_be_stable": true, "transition_levels": [{"charges": "+2/+1", "above_valence_band_eV": 4.88, "below_conduction_band_eV": 1.05}, {"charges": "+1/0", "above_valence_band_eV": 4.97, "below_conduction_band_eV": 0.96}], "formation_energy_with_fermi_level_at_valence_band_top_eV": {"+2": -5.19, "+1": -0.31, "0": 4.67}, "formation_energy_with_fermi_level_in_mid_gap_eV": 0.74, "growth_for_these_energies": {"favours_the_defect": "most", "chemical_potentials_from_elements_at_0_K_eV": {"Ba": -3.26}, "in_equilibrium_with": ["solid Ba₃Ta₅O₁₅ from the Materials Project"]}, "opposite_growth": {"chemical_potentials_from_elements_at_0_K_eV": {"Ba": -6.53}, "in_equilibrium_with": ["O₂ gas at 1000 K and 1 bar", "solid BaTa₄O₁₁ (structure by analogy)"], "adds_to_formation_energy_eV": 3.28}, "unpaired_electrons": {"+2": 0, "+1": 1, "0": 0}, "capture_of_a_carrier": {"charge_before": 1, "captures": "hole", "zero_phonon_line_eV": 4.88, "relaxation_energy_eV": 0.73, "mean_phonon_energy_meV": 68, "huang_rhys_factor": null, "classical_barrier_to_nonradiative_capture_eV": 5.94, "emission_peak_if_radiative_eV": 4.16, "emission_width_at_300_K_eV": 0.56}}, "ground_state": {"method": "r²SCAN", "program": "our DFT code", "energy_above_hull_meV_per_atom": 17, "magnetic_order": "none"}, "notes_on_the_results": {"notes": ["Aligned by the mean electrostatic potential, HSE06's valence-band top lies 0.71 eV below r²SCAN's, and its conduction-band bottom 0.39 eV above r²SCAN's, whose gap is 4.84 eV with the supercell's settings. These values leave out spin–orbit coupling, which narrows the ground state's gap by 0.05 eV. Unless it is said below, a deep level stays put while those edges move, so its depth changes by that edge's shift.", "The formation energies and levels are from single points in our DFT code with r²SCAN, at the same k-point, on the structures that VASP relaxed: the perfect cell's and the defect's at charges of +2, +1 and 0. The elements' energies are our DFT code's too, as the chemical potentials are. The structures, the spins, the orbitals that decide which states count and the relaxation that follows a capture are VASP's. So are r²SCAN's own gap and band edges above, and the energy by which the perfect crystal traps a carrier, which therefore compares only roughly with the energies here.", "At a charge of +2, it has 6 O at 2.58 Å. At a charge of +1, with one unpaired electron and 60% of the atoms' spin on two Ta, it has 6 O at 2.60 Å. At a charge of 0, it has 6 O at 2.62 Å and 2 Ta at 3.07 Å.", "From its element at 0 K, whatever else that would form, it costs 3.26 eV less.", "At a charge of +1 the defect can capture a hole from the valence-band top, which frees 4.88 eV. The atoms then move, by 3.6 amu^½ Å in mass-weighted distance, and give 0.73 eV to phonons, so the emission peaks at 4.16 eV. Of that relaxation, 0.35 eV is the correction for the cell's size, mostly for the ions' polarisation beyond it. The motion and its forces are only those within the cell. By the forces that set off that motion, the phonons' mean energy is 68 meV, and so the Huang–Rhys factor is 11. That makes the band 0.52 eV wide at half its height in the cold, and 0.56 eV at 300 K. The two states' parabolas cross 5.9 eV up, which is the classical barrier to capture without light. Any error in HSE06's gap passes into these energies. Stiff modes rule the phonons' mean energy, and far softer ones the atoms' motion, so that Huang–Rhys factor can't be trusted. The hole is taken from its band's edge, though by this method it first traps itself in this crystal, by 0.75 eV, which would lower the zero-phonon line by as much. In our tests in GaN, this method's emission peaks were 0.15 to 0.9 eV too low.", "No run was made at a negative charge, since the search stops where PBEsol shows no level of the defect's own for more electrons, so such a state isn't ruled out.", "O₂ is taken as no richer than at 1000 K and 1 bar, and all else is at 0 K. With the Fermi level less than 2.60 eV above the valence-band top its energy is below zero, so it would form until it had pushed the Fermi level back.", "The charge +1 is stable by only 0.04 eV, which is within this method's error, so it may not be stable at all. Only its likeliest places were calculated, so a lower one may have been missed. Only the nearest neighbours are listed, so longer bonds may be left out. In such a compound of Ta, HSE06's gap may be too wide as well as too narrow, and the levels' depths err with it. The edges' error also passes into the formation energies of charged states, and of those with a shallow or localised carrier.", "The remaining notes are on the crystal's structure and ground state.", "The crystal lies 17 meV per atom above another structure of this formula, one built by analogy with a form of BaNb₂O₆, in space group Pbam."]}, "run_times": {"this_property": ["Our DFT code, r²SCAN single point (9 atoms, 81 k-points): 4 s on 4 vCPUs (AMD EPYC 9R45).", "Our DFT code, HSE06 single point with band energies (9 atoms, 4×4×4 k-mesh, bands at 5 k-points): 67 s on 16 vCPUs (Intel Xeon).", "Our DFT code, r²SCAN single point with band energies (9 atoms, 180 k-points, bands at 4 k-points): 8 s on 4 vCPUs (Intel Xeon 6975P-C).", "Our DFT code, r²SCAN DFPT Γ-point phonons, permittivity and Born charges with their ground state (9 atoms, 81 k-points, further k-points of its own for the field's response): 13 s on 16 vCPUs (AMD EPYC).", "pydefect, finite-size charge corrections, 9 runs: 2 to 4 s each on 4 vCPUs, summing to 30 s.", "Our DFT code, r²SCAN single point, 4 runs (1 k-point): from 46 s (72 atoms) to 2.0 min (73 atoms, spin-polarised, charged cell) on 4 vCPUs (Intel Xeon), summing to 4.5 min.", "Its runs, timed or not, include those on the perfect crystal, and any on an element, but not those behind its hull of competing phases."]}}